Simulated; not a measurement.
{"formula": "RuP3O9", "space_group": "P-1", "property": "lattice thermal conductivity", "of": {"temperature_K": 600}, "method": {"name": "the phonons' Boltzmann equation with three-phonon, four-phonon and isotope scattering but none by spins, and wave-like tunnelling between branches, on forces from r²SCAN", "program": "The DFT code, phono3py 4.13 and FourPhonon 1.3, with our own scripts for the force constants", "known_error": "In our test of r²SCAN near 300 K on 44 crystals that are bonded in three dimensions, it lay typically 13% above single crystals' measured values and 50% above polycrystals', and one in ten was off by a factor of 2. None of those was a metal or a magnet, or held hydrogen."}, "notes": ["Those differ slightly, which adds to the error of any difference between the runs, and can by itself fail a check.", "The crystal is taken as perfectly ordered, and any mixing of its elements on one kind of site, as in a solid solution, would usually lower the conductivity, and greatly if their masses differ widely.", "The conductivity is a mean over directions, for the perfect lattice as it is at 0 K, whether or not that survives to this temperature.", "The force constants were fitted to the forces in 142 randomly displaced supercells, with Born charges found by perturbation theory with PBEsol+U, on the crystal as relaxed in that, with a U of 3.5 eV on Ru.", "The forces are those of the ferrimagnetic state that was calculated, at 0 K. Heat that the spins carry is left out, and so is their scattering of phonons. That scattering would lower the lattice's part, above all where the spins are disordered. In our test at 300 K, MnF₂, MnO and MnTe, and NiO and Fe₂O₃ with a U, came out at 0.7 to 1.4 times their measured conductivities, but Cr₂O₃ at 3.4 times.", "The strongest bonds set the cubic forces' share, which says little of a loosely held atom.", "The carriers' medians are weighted by the heat that each mode carries, and that of the free path needn't be the product of the other two. These medians follow whichever modes still carry the heat, so more scattering can raise them.", "Branches are counted from the lowest at each wavevector.", "The phonons' mesh has 225 wavevectors, and a listed mode's share of the heat is that of all its equivalent wavevectors together. The modes nearest Γ also stand for the longer waves that the mesh misses, so their shares, and those of the lowest frequencies, depend on the mesh. The four-phonon rates are sampled at random, so the lifetime and share of a mode that is scattered mostly that way can be far off.", "Tunnelling between branches is in the conductivity, and is left out of the shares of the heat and of the medians.", "The grains' walls are taken to scatter every phonon. The values by axis within one grain have the bulk crystal's tunnelling.", "An element's sites are numbered in the order in which the structure lists them.", "The heat capacity and the diffusivity too are the vibrations' alone.", "Wavevectors q are in the reciprocal axes of the conventional cell.", "The remaining notes are on the crystal's structure and ground state.", "r²SCAN can choose the wrong magnetic order, or give one to a crystal that really has none."], "caution": "The crystal's structure or ground state is in some doubt; see the notes after the results.", "structure": {"cell": {"a": 5.049, "b": 7.046, "c": 10.404, "alpha": 98.75, "beta": 92.12, "gamma": 91.81}, "sites": [["Ru", "1a", 0, 0, 0], ["Ru", "1g", 0, 0.5, 0.5], ["P", "2i", 0.2417, 0.3059, 0.2316], ["P", "2i", 0.473, 0.0498, 0.8214], ["P", "2i", 0.4982, 0.3372, 0.642], ["O", "2i", 0.0915, 0.2943, 0.3519], ["O", "2i", 0.0887, 0.2635, 0.1038], ["O", "2i", 0.1837, 0.077, 0.8447], ["O", "2i", 0.2048, 0.363, 0.6274], ["O", "2i", 0.3343, 0.8767, 0.0693], ["O", "2i", 0.339, 0.6623, 0.4744], ["O", "2i", 0.383, 0.5112, 0.2371], ["O", "2i", 0.4608, 0.859, 0.3052], ["O", "2i", 0.4888, 0.1709, 0.2319]], "relaxed_in": "r²SCAN", "starting_structure": "a calculated one from the Materials Project"}, "values": {"conductivity_W_per_m_K": 2.9, "conductivity_by_axis_W_per_m_K": {"a": 3.0, "b": 2.7, "c": 2.9}, "principal_conductivities_W_per_m_K": [2.6, 2.8, 3.3], "isotopically_pure_conductivity_W_per_m_K": 2.9, "conductivity_in_100_nm_grains_W_per_m_K": 2.4, "conductivity_by_axis_within_one_100_nm_grain_W_per_m_K": {"a": 2.4, "b": 2.4, "c": 2.3}, "frequency_below_which_heat_is_carried_in_100_nm_grains_cm-1": {"50%": 74, "90%": 334}, "percent_of_heat_by_the_lowest_three_branches_in_100_nm_grains": 54, "lattice_thermal_diffusivity_mm2_per_s": 1.2, "isochoric_heat_capacity_MJ_per_m3_K": 2.48, "heat_carriers": {"median_free_path_nm": 13, "median_speed_km_per_s": 3.0, "median_lifetime_ps": 4.6, "percent_of_heat_capacity_that_carries_half_the_heat": 0.81}, "frequency_below_which_heat_is_carried_cm-1": {"50%": 57, "90%": 287}, "percent_of_heat_by_frequency_cm-1": {"0 to 100": 70, "100 to 200": 15, "200 to 300": 6, "300 to 400": 3, "400 to 500": 1, "500 to 600": 1, "over 600": 4}, "percent_of_heat_by_branch": {"1": 18, "2": 21, "3": 24, "4": 5, "5": 4, "6": 3, "7 to 78": 25}, "modes_that_carry_the_most_heat": [{"branch": 3, "at": "q = (1/9, 0, 0)", "equivalent_wavevectors": 2, "frequency_cm-1": 37, "speed_km_per_s": 5.1, "lifetime_ps": 20, "percent_of_heat": 3.7}, {"branch": 3, "at": "q = (0, 0, 1/5)", "equivalent_wavevectors": 2, "frequency_cm-1": 32, "speed_km_per_s": 5.5, "lifetime_ps": 19, "percent_of_heat": 3.7}, {"branch": 2, "at": "q = (0, 0, 1/5)", "equivalent_wavevectors": 2, "frequency_cm-1": 27, "speed_km_per_s": 4.3, "lifetime_ps": 28, "percent_of_heat": 3.2}, {"branch": 3, "at": "q = (0, 1/5, 0)", "equivalent_wavevectors": 2, "frequency_cm-1": 42, "speed_km_per_s": 4.6, "lifetime_ps": 14, "percent_of_heat": 3.0}, {"branch": 1, "at": "q = (0, 0, 1/5)", "equivalent_wavevectors": 2, "frequency_cm-1": 21, "speed_km_per_s": 3.9, "lifetime_ps": 25, "percent_of_heat": 2.4}, {"branch": 2, "at": "q = (1/9, 0, 0)", "equivalent_wavevectors": 2, "frequency_cm-1": 30, "speed_km_per_s": 4.0, "lifetime_ps": 17, "percent_of_heat": 2.0}, {"branch": 3, "at": "q = (1/9, 0, −1/5)", "equivalent_wavevectors": 2, "frequency_cm-1": 56, "speed_km_per_s": 5.5, "lifetime_ps": 10, "percent_of_heat": 2.0}, {"branch": 1, "at": "q = (1/9, 0, −1/5)", "equivalent_wavevectors": 2, "frequency_cm-1": 27, "speed_km_per_s": 3.4, "lifetime_ps": 28, "percent_of_heat": 2.0}], "heat_capacity_weighted_anharmonic_linewidth_percent_of_frequency": 3.0, "cubic_forces_at_classical_thermal_displacements_percent_of_harmonic": 19, "four_phonon_percent_of_heat_carrying_phonons_scattering": 35, "tunnelling_percent_of_conductivity": 20}, "ground_state": {"method": "r²SCAN", "program": "dft", "energy_above_hull_meV_per_atom": 0, "magnetic_order": "ferrimagnetic"}, "notes_on_the_results": {"notes": ["The direction of the lowest principal value lies 39° from b.", "The conductivity would be 53% higher without four-phonon scattering, and unchanged in the relaxation-time approximation.", "Our own correction for the longest sound waves, which phono3py's mesh samples poorly, gives 12% of the conductivity.", "Tunnelling isn't calculated again for the mean values without four-phonon scattering, with one isotope of each element and in grains, but is held at 0.57 W/(m K).", "By the fitted force constants, the lowest optical mode at Γ is 71 cm⁻¹, with 66% of its kinetic energy on O (17% on O1 and 13% on O2) and 34% on P (15% on P1 and 12% on P2); and the lowest mode of the waves that double the cell, at q = (0, 1/2, 1/2), is 34 cm⁻¹, with 45% of its kinetic energy on O, 35% on Ru (24% on Ru2 and 11% on Ru1) and 20% on P. Under 40 cm⁻¹ the fit can be off by tens of cm⁻¹, and can hide a weak instability.", "A separate calculation of its harmonic spectrum, by frozen waves, found no imaginary mode at its own wavevectors.", "The remaining notes are on the crystal's structure and ground state.", "Its opposed Ru moments are equal, as in an antiferromagnet, and it counts as ferrimagnetic only because no symmetry relates their sites.", "Without a U, the gap in r²SCAN of a compound with moments on an open d shell can be several times too narrow.", "The ground state leaves out spin–orbit coupling, which is strong on Ru, and can change or remove the moments, and with them the order and any gap."]}, "run_times": {"this_property": ["Drawing of randomly displaced supercells: 6 s on 4 vCPUs (Intel Xeon).", "r²SCAN single point, 145 runs (spin-polarised): from 32 s (78 atoms, 2×2×2 k-mesh) to 4.0 min (130 atoms, 12 k-points) on 16 vCPUs (AMD EPYC), summing to 3.5 h.", "r²SCAN single point, with its SCF unconverged (104 atoms, 2×2×2 k-mesh, spin-polarised): 14 min on 16 vCPUs (AMD EPYC).", "r²SCAN single point (104 atoms, 2×2×2 k-mesh, spin-polarised): 37 min on 32 vCPUs (AMD EPYC).", "PBEsol+U single point, 3 runs (26 atoms, spin-polarised): from 10 s (30 k-points) to 25 s (120 k-points) on 16 vCPUs (AMD EPYC), summing to 47 s.", "PBEsol+U search for the lowest filling of the orbitals (26 atoms, 8 k-points, spin-polarised, light settings): 78 s on 4 vCPUs (AMD EPYC).", "PBEsol+U relaxation (26 atoms, 30 k-points, spin-polarised, 7 steps): 24 s on 16 vCPUs (AMD EPYC).", "PBEsol+U single point with band energies, 2 runs (26 atoms, 120 k-points, spin-polarised): 33 s (bands at 45 k-points) and 40 s (bands at 107 k-points) on 16 vCPUs (AMD EPYC).", "PBEsol+U DFPT permittivity and Born charges with their ground state (26 atoms, 48 k-points, 96-point k-mesh for the field's response in a reduced basis, spin-polarised): 5.2 min on 16 vCPUs (AMD EPYC).", "phono3py and FourPhonon, phonon Boltzmann transport with three-phonon scattering and randomly sampled four-phonon processes, after a fit of force constants to given forces (26 atoms, 225 three-phonon q-points): 26 min on 16 vCPUs (AMD EPYC).", "Together these used 88 vCPU-hours."]}}